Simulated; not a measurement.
{"series": "Fluorite oxides with 1 Gd on cation sites, 1 Sc on cation sites and 1 anion vacancy, in a cell of 32 formula units, stress-free", "what_changes": "the host", "about": "These values are gathered from the members' own records, and the series may have further members that aren't given here. A pair of members is compared in the methods that have both. The methods disagree on it if two put it in opposite orders, each by more than any stated margin, and it's otherwise too close to tell if one is within that margin. Signs are counted likewise. A percentage is null where the mean size is within the margin. Agreement between methods doesn't show that they're right.", "quantities": [{"quantity": "the monoclinic (P2₁/c) phase's energy over the polar phase's, in meV per formula unit", "methods_and_checks": ["DFT, from structures that the learned potential PET-MAD proposed. Each semilocal functional has its own relaxations, and any other method is a single point on those of r²SCAN+rVV10. The nearest checks against measurements follow, for r²SCAN+rVV10. The tetragonal phase's energy over the monoclinic's at 0 K, against the heats of that change in hot HfO2 and ZrO2: 28% too high on 2 values (mark 30%); the change is 98% off. This missed our marks. Whether the dopants with which one lab found a high remanent polarisation (Y, La, Sr, Ba, Nd, Sm and Er) favour polar over monoclinic HfO2, at 6.25%, more than those with a low one (Al, Ga, In, Mg, Co and Ni): 42 of 42 pairs go the right way. This met our marks. The order within either group wasn't tested. Which way HfO2's phases move with more Y, Sr, Ba, Mg or Ce, against experiment: 5 of 6 go the right way. This met our marks. The wrong one is Mg's."], "members": [{"member": "Hf0.5Zr0.5O2", "r²SCAN+rVV10": -32.2, "r²SCAN": -48.6, "PBEsol": -50.5, "LDA": -37.8, "HSE06": -59.7}, {"member": "HfO2", "r²SCAN+rVV10": -38.8, "r²SCAN": -54.8, "PBEsol": -54.1, "LDA": -43.3, "HSE06": -62.8}, {"member": "ZrO2", "r²SCAN+rVV10": -29.9, "r²SCAN": -44.7, "PBEsol": -46.8, "LDA": -34.2, "HSE06": -56.1}], "agreement": {"margin": 2.0, "all methods": {"on_each_member's_sign": {"agree": 3, "disagree": 0}, "on_each_pair's_order": {"agree": 3, "disagree": 0}}, "r²SCAN against r²SCAN+rVV10": {"on_each_member's_sign": {"agree": 3, "disagree": 0}, "on_each_pair's_order": {"agree": 3, "disagree": 0}, "mean_difference": -15.7, "mean_absolute_difference_as_percent_of_the_mean_size": 46.8, "mean_absolute_difference_in_changes_between_members_as_percent_of_their_mean_size": 18.0}, "PBEsol against r²SCAN+rVV10": {"on_each_member's_sign": {"agree": 3, "disagree": 0}, "on_each_pair's_order": {"agree": 3, "disagree": 0}, "mean_difference": -16.8, "mean_absolute_difference_as_percent_of_the_mean_size": 50.0, "mean_absolute_difference_in_changes_between_members_as_percent_of_their_mean_size": 33.7}, "LDA against r²SCAN+rVV10": {"on_each_member's_sign": {"agree": 3, "disagree": 0}, "on_each_pair's_order": {"agree": 3, "disagree": 0}, "mean_difference": -4.8, "mean_absolute_difference_as_percent_of_the_mean_size": 14.3, "mean_absolute_difference_in_changes_between_members_as_percent_of_their_mean_size": 14.6}, "HSE06 against r²SCAN+rVV10": {"on_each_member's_sign": {"agree": 3, "disagree": 0}, "on_each_pair's_order": {"agree": 3, "disagree": 0}, "mean_difference": -25.9, "mean_absolute_difference_as_percent_of_the_mean_size": 77.0, "mean_absolute_difference_in_changes_between_members_as_percent_of_their_mean_size": 39.3}}}, {"quantity": "the tetragonal (P4₂/nmc) phase's energy over the polar phase's, in meV per formula unit", "methods_and_checks": ["DFT, from structures that the learned potential PET-MAD proposed. Each semilocal functional has its own relaxations, and any other method is a single point on those of r²SCAN+rVV10. The nearest checks against measurements follow, for r²SCAN+rVV10. The tetragonal phase's energy over the monoclinic's at 0 K, against the heats of that change in hot HfO2 and ZrO2: 28% too high on 2 values (mark 30%); the change is 98% off. This missed our marks. Whether the dopants with which one lab found a high remanent polarisation (Y, La, Sr, Ba, Nd, Sm and Er) favour polar over monoclinic HfO2, at 6.25%, more than those with a low one (Al, Ga, In, Mg, Co and Ni): 42 of 42 pairs go the right way. This met our marks. The order within either group wasn't tested. Which way HfO2's phases move with more Y, Sr, Ba, Mg or Ce, against experiment: 5 of 6 go the right way. This met our marks. The wrong one is Mg's."], "members": [{"member": "Hf0.5Zr0.5O2", "note": "Its own record lists a doubt. Of the Hf and Zr that could have eight bonds in the tetragonal cell, fewer keep them in r²SCAN (53%) than in r²SCAN+rVV10 (99%). So that cell has distorted there, and part of the difference between the functionals is one of structure.", "r²SCAN+rVV10": 22.7, "PBEsol": 20.1, "LDA": 6.5, "HSE06": 23.4}, {"member": "HfO2", "note": "Its own record lists a doubt. The cell that is listed as tetragonal is so only on average. It has distorted with the cell's own period, and only 65% of the Hf and Zr that could have eight bonds keep them. An undistorted tetragonal phase would lie higher.", "r²SCAN+rVV10": 37.3, "r²SCAN": 37.4, "PBEsol": 33.6, "LDA": 28.0, "HSE06": 33.6}, {"member": "ZrO2", "r²SCAN+rVV10": -1.1, "r²SCAN": 5.1, "PBEsol": 0.3, "LDA": -18.8, "HSE06": 5.9}]}, {"quantity": "the polar phase's gap, in eV", "methods_and_checks": ["DFT, from structures that the learned potential PET-MAD proposed. Each semilocal functional has its own relaxations, and any other method is a single point on those of r²SCAN+rVV10. The gap counts a defect's level. The nearest checks against measurements follow. The HSE06 gap, against a film of Hf0.5Zr0.5O2: 6% too high on 1 value (mark 10%). This met our marks."], "members": [{"member": "Hf0.5Zr0.5O2", "r²SCAN+rVV10": 3.74, "r²SCAN": 3.8, "PBEsol": 3.34, "LDA": 3.3, "HSE06": 4.83}, {"member": "HfO2", "r²SCAN+rVV10": 3.9, "r²SCAN": 3.99, "PBEsol": 3.53, "LDA": 3.48, "HSE06": 5.07}, {"member": "ZrO2", "r²SCAN+rVV10": 3.8, "r²SCAN": 3.87, "PBEsol": 3.42, "LDA": 3.38, "HSE06": 4.94}], "agreement": {"margin": 0.03, "all methods": {"on_each_member's_sign": {"agree": 3, "disagree": 0}, "on_each_pair's_order": {"agree": 3, "disagree": 0}}, "r²SCAN against r²SCAN+rVV10": {"on_each_member's_sign": {"agree": 3, "disagree": 0}, "on_each_pair's_order": {"agree": 3, "disagree": 0}, "mean_difference": 0.0733, "mean_absolute_difference_as_percent_of_the_mean_size": 1.9, "mean_absolute_difference_in_changes_between_members_as_percent_of_their_mean_size": 18.8}, "PBEsol against r²SCAN+rVV10": {"on_each_member's_sign": {"agree": 3, "disagree": 0}, "on_each_pair's_order": {"agree": 3, "disagree": 0}, "mean_difference": -0.383, "mean_absolute_difference_as_percent_of_the_mean_size": 10.1, "mean_absolute_difference_in_changes_between_members_as_percent_of_their_mean_size": 18.8}, "LDA against r²SCAN+rVV10": {"on_each_member's_sign": {"agree": 3, "disagree": 0}, "on_each_pair's_order": {"agree": 3, "disagree": 0}, "mean_difference": -0.427, "mean_absolute_difference_as_percent_of_the_mean_size": 11.2, "mean_absolute_difference_in_changes_between_members_as_percent_of_their_mean_size": 12.5}, "HSE06 against r²SCAN+rVV10": {"on_each_member's_sign": {"agree": 3, "disagree": 0}, "on_each_pair's_order": {"agree": 3, "disagree": 0}, "mean_difference": 1.13, "mean_absolute_difference_as_percent_of_the_mean_size": 29.7, "mean_absolute_difference_in_changes_between_members_as_percent_of_their_mean_size": 50.0}}}, {"quantity": "the barrier to uniform reversal by the tetragonal structure, in meV per formula unit", "methods_and_checks": ["DFT, from structures that the learned potential PET-MAD proposed. Each semilocal functional has its own relaxations, and any other method is a single point on those of r²SCAN+rVV10. A barrier is its top over the starting state, so it leaves out the larger climb from any lower structure on the way. Barriers have no measured values. The nearest checks against measurements follow, for r²SCAN+rVV10. The steepest slope of a uniform reversal's energy against its polarisation, on the route where it's least, against the coercive fields along c of (111) HfO2 films with Ce, Y or Zr: 7.7 times as large on 5 values (mark 50%). This missed our marks. Films switch by nuclei and moving walls."], "members": [{"member": "Hf0.5Zr0.5O2", "r²SCAN+rVV10": 42.7, "r²SCAN": 41.6, "PBEsol": 40.2, "LDA": 36.9, "HSE06": 40.4}, {"member": "HfO2", "r²SCAN+rVV10": 66.7, "r²SCAN": 67.7, "PBEsol": 62.4, "LDA": 58.8, "HSE06": 62.9}, {"member": "ZrO2", "r²SCAN+rVV10": 31.6, "r²SCAN": 31.8, "PBEsol": 31.3, "LDA": 27.0, "HSE06": 31.9}], "agreement": {"margin": 2.0, "all methods": {"on_each_member's_sign": {"agree": 3, "disagree": 0}, "on_each_pair's_order": {"agree": 3, "disagree": 0}}, "r²SCAN against r²SCAN+rVV10": {"on_each_member's_sign": {"agree": 3, "disagree": 0}, "on_each_pair's_order": {"agree": 3, "disagree": 0}, "mean_difference": 0.0333, "mean_absolute_difference_as_percent_of_the_mean_size": 1.6, "mean_absolute_difference_in_changes_between_members_as_percent_of_their_mean_size": 6.0}, "PBEsol against r²SCAN+rVV10": {"on_each_member's_sign": {"agree": 3, "disagree": 0}, "on_each_pair's_order": {"agree": 3, "disagree": 0}, "mean_difference": -2.37, "mean_absolute_difference_as_percent_of_the_mean_size": 5.0, "mean_absolute_difference_in_changes_between_members_as_percent_of_their_mean_size": 11.4}, "LDA against r²SCAN+rVV10": {"on_each_member's_sign": {"agree": 3, "disagree": 0}, "on_each_pair's_order": {"agree": 3, "disagree": 0}, "mean_difference": -6.1, "mean_absolute_difference_as_percent_of_the_mean_size": 13.0, "mean_absolute_difference_in_changes_between_members_as_percent_of_their_mean_size": 9.4}, "HSE06 against r²SCAN+rVV10": {"on_each_member's_sign": {"agree": 3, "disagree": 0}, "on_each_pair's_order": {"agree": 3, "disagree": 0}, "mean_difference": -1.93, "mean_absolute_difference_as_percent_of_the_mean_size": 4.5, "mean_absolute_difference_in_changes_between_members_as_percent_of_their_mean_size": 11.7}}}, {"quantity": "the barrier to uniform reversal across the cation planes, in meV per formula unit", "methods_and_checks": ["DFT, from structures that the learned potential PET-MAD proposed. Each semilocal functional has its own relaxations, and any other method is a single point on those of r²SCAN+rVV10. A barrier is its top over the starting state, so it leaves out the larger climb from any lower structure on the way. Barriers have no measured values. The nearest checks against measurements follow, for r²SCAN+rVV10. The steepest slope of a uniform reversal's energy against its polarisation, on the route where it's least, against the coercive fields along c of (111) HfO2 films with Ce, Y or Zr: 7.7 times as large on 5 values (mark 50%). This missed our marks. Films switch by nuclei and moving walls."], "members": [{"member": "Hf0.5Zr0.5O2", "r²SCAN+rVV10": 147.1, "r²SCAN": 158.4, "PBEsol": 148.9, "LDA": 147.4, "HSE06": 175.9}, {"member": "HfO2", "r²SCAN+rVV10": 164.8, "r²SCAN": 176.2, "PBEsol": 164.3, "LDA": 161.9, "HSE06": 192.4}, {"member": "ZrO2", "r²SCAN+rVV10": 131.8, "r²SCAN": 142.7, "PBEsol": 134.5, "LDA": 132.4, "HSE06": 162.2}], "agreement": {"margin": 2.0, "all methods": {"on_each_member's_sign": {"agree": 3, "disagree": 0}, "on_each_pair's_order": {"agree": 3, "disagree": 0}}, "r²SCAN against r²SCAN+rVV10": {"on_each_member's_sign": {"agree": 3, "disagree": 0}, "on_each_pair's_order": {"agree": 3, "disagree": 0}, "mean_difference": 11.2, "mean_absolute_difference_as_percent_of_the_mean_size": 7.6, "mean_absolute_difference_in_changes_between_members_as_percent_of_their_mean_size": 1.5}, "PBEsol against r²SCAN+rVV10": {"on_each_member's_sign": {"agree": 3, "disagree": 0}, "on_each_pair's_order": {"agree": 3, "disagree": 0}, "mean_difference": 1.33, "mean_absolute_difference_as_percent_of_the_mean_size": 1.1, "mean_absolute_difference_in_changes_between_members_as_percent_of_their_mean_size": 9.7}, "LDA against r²SCAN+rVV10": {"on_each_member's_sign": {"agree": 3, "disagree": 0}, "on_each_pair's_order": {"agree": 3, "disagree": 0}, "mean_difference": -0.667, "mean_absolute_difference_as_percent_of_the_mean_size": 0.9, "mean_absolute_difference_in_changes_between_members_as_percent_of_their_mean_size": 10.6}, "HSE06 against r²SCAN+rVV10": {"on_each_member's_sign": {"agree": 3, "disagree": 0}, "on_each_pair's_order": {"agree": 3, "disagree": 0}, "mean_difference": 28.9, "mean_absolute_difference_as_percent_of_the_mean_size": 19.6, "mean_absolute_difference_in_changes_between_members_as_percent_of_their_mean_size": 8.5}}}, {"quantity": "the barrier on the lowest free path found, in meV per formula unit", "methods_and_checks": ["DFT, from structures that the learned potential PET-MAD proposed. Each semilocal functional has its own relaxations, and any other method is a single point on those of r²SCAN+rVV10. A barrier is its top over the starting state, so it leaves out the larger climb from any lower structure on the way. On a free path the rows of atoms needn't reverse in step, so its barrier depends on the cell's size. The main method is r²SCAN+rVV10. The other methods have only the saddle that is highest in the main one. Barriers have no measured values. The nearest checks against measurements follow, for r²SCAN+rVV10. The steepest slope of a uniform reversal's energy against its polarisation, on the route where it's least, against the coercive fields along c of (111) HfO2 films with Ce, Y or Zr: 7.7 times as large on 5 values (mark 50%). This missed our marks. Films switch by nuclei and moving walls."], "members": [{"member": "Hf0.5Zr0.5O2", "r²SCAN+rVV10": 38.0, "r²SCAN": 38.2, "PBEsol": 35.5, "LDA": 31.2, "HSE06": 36.0}, {"member": "HfO2", "r²SCAN+rVV10": 48.5, "r²SCAN": 53.2, "PBEsol": 48.0, "LDA": 46.4, "HSE06": 58.4}, {"member": "ZrO2", "r²SCAN+rVV10": 27.6, "r²SCAN": 28.1, "PBEsol": 27.1, "LDA": 22.7, "HSE06": 27.9}], "agreement": {"margin": 2.0, "all methods": {"on_each_member's_sign": {"agree": 3, "disagree": 0}, "on_each_pair's_order": {"agree": 3, "disagree": 0}}, "r²SCAN against r²SCAN+rVV10": {"on_each_member's_sign": {"agree": 3, "disagree": 0}, "on_each_pair's_order": {"agree": 3, "disagree": 0}, "mean_difference": 1.8, "mean_absolute_difference_as_percent_of_the_mean_size": 4.7, "mean_absolute_difference_in_changes_between_members_as_percent_of_their_mean_size": 21.5}, "PBEsol against r²SCAN+rVV10": {"on_each_member's_sign": {"agree": 3, "disagree": 0}, "on_each_pair's_order": {"agree": 3, "disagree": 0}, "mean_difference": -1.17, "mean_absolute_difference_as_percent_of_the_mean_size": 3.1, "mean_absolute_difference_in_changes_between_members_as_percent_of_their_mean_size": 9.6}, "LDA against r²SCAN+rVV10": {"on_each_member's_sign": {"agree": 3, "disagree": 0}, "on_each_pair's_order": {"agree": 3, "disagree": 0}, "mean_difference": -4.6, "mean_absolute_difference_as_percent_of_the_mean_size": 12.1, "mean_absolute_difference_in_changes_between_members_as_percent_of_their_mean_size": 22.5}, "HSE06 against r²SCAN+rVV10": {"on_each_member's_sign": {"agree": 3, "disagree": 0}, "on_each_pair's_order": {"agree": 3, "disagree": 0}, "mean_difference": 2.73, "mean_absolute_difference_as_percent_of_the_mean_size": 10.7, "mean_absolute_difference_in_changes_between_members_as_percent_of_their_mean_size": 56.9}}}, {"quantity": "the polarisation that reverses by the tetragonal structure, in μC/cm²", "methods_and_checks": ["DFT, from structures that the learned potential PET-MAD proposed. Each semilocal functional has its own relaxations, and any other method is a single point on those of r²SCAN+rVV10. The nearest checks against measurements follow, for r²SCAN+rVV10. The polarisation by the tetragonal route, against spontaneous ones inferred from Y-doped HfO2 films: 12% off on 3 values (mark 20%). This met our marks. That polarisation, against √3 times the remanent one of (111) HfO2 films with Ce, Y or Zr: 2.1 times as large on 5 values (mark 20%); the changes are 46% off; 2 of 2 go the right way. This missed our marks. A remanent value counts only the part of a film that is polar and switches."], "members": [{"member": "Hf0.5Zr0.5O2", "r²SCAN+rVV10": 48.5, "r²SCAN": 46.8, "PBEsol": 49.1, "LDA": 50.8}, {"member": "HfO2", "r²SCAN+rVV10": 50.0, "r²SCAN": 48.2, "PBEsol": 50.3, "LDA": 52.5}, {"member": "ZrO2", "r²SCAN+rVV10": 49.1, "r²SCAN": 47.3, "PBEsol": 49.8, "LDA": 51.5}], "agreement": {"margin": 0.3, "all methods": {"on_each_member's_sign": {"agree": 3, "disagree": 0}, "on_each_pair's_order": {"agree": 3, "disagree": 0}}, "r²SCAN against r²SCAN+rVV10": {"on_each_member's_sign": {"agree": 3, "disagree": 0}, "on_each_pair's_order": {"agree": 3, "disagree": 0}, "mean_difference": -1.77, "mean_absolute_difference_as_percent_of_the_mean_size": 3.6, "mean_absolute_difference_in_changes_between_members_as_percent_of_their_mean_size": 6.7}, "PBEsol against r²SCAN+rVV10": {"on_each_member's_sign": {"agree": 3, "disagree": 0}, "on_each_pair's_order": {"agree": 3, "disagree": 0}, "mean_difference": 0.533, "mean_absolute_difference_as_percent_of_the_mean_size": 1.1, "mean_absolute_difference_in_changes_between_members_as_percent_of_their_mean_size": 26.7}, "LDA against r²SCAN+rVV10": {"on_each_member's_sign": {"agree": 3, "disagree": 0}, "on_each_pair's_order": {"agree": 3, "disagree": 0}, "mean_difference": 2.4, "mean_absolute_difference_as_percent_of_the_mean_size": 4.9, "mean_absolute_difference_in_changes_between_members_as_percent_of_their_mean_size": 13.3}}}, {"quantity": "the polarisation that reverses across the cation planes, in μC/cm²", "methods_and_checks": ["DFT, from structures that the learned potential PET-MAD proposed. Each semilocal functional has its own relaxations, and any other method is a single point on those of r²SCAN+rVV10. The nearest checks against measurements follow, for r²SCAN+rVV10. The polarisation by the tetragonal route, against spontaneous ones inferred from Y-doped HfO2 films: 12% off on 3 values (mark 20%). This met our marks. That polarisation, against √3 times the remanent one of (111) HfO2 films with Ce, Y or Zr: 2.1 times as large on 5 values (mark 20%); the changes are 46% off; 2 of 2 go the right way. This missed our marks. A remanent value counts only the part of a film that is polar and switches."], "members": [{"member": "Hf0.5Zr0.5O2", "r²SCAN+rVV10": 66.9, "r²SCAN": 68.2, "PBEsol": 66.8, "LDA": 66.9}, {"member": "HfO2", "r²SCAN+rVV10": 67.2, "r²SCAN": 68.3, "PBEsol": 67.0, "LDA": 66.8}, {"member": "ZrO2", "r²SCAN+rVV10": 66.2, "r²SCAN": 67.4, "PBEsol": 66.1, "LDA": 66.2}], "agreement": {"margin": 0.3, "all methods": {"on_each_member's_sign": {"agree": 3, "disagree": 0}, "on_each_pair's_order": {"agree": 2, "disagree": 0, "too_close_to_tell": 1}}, "r²SCAN against r²SCAN+rVV10": {"on_each_member's_sign": {"agree": 3, "disagree": 0}, "on_each_pair's_order": {"agree": 2, "disagree": 0, "too_close_to_tell": 1}, "mean_difference": 1.2, "mean_absolute_difference_as_percent_of_the_mean_size": 1.8, "mean_absolute_difference_in_changes_between_members_as_percent_of_their_mean_size": 20.0}, "PBEsol against r²SCAN+rVV10": {"on_each_member's_sign": {"agree": 3, "disagree": 0}, "on_each_pair's_order": {"agree": 2, "disagree": 0, "too_close_to_tell": 1}, "mean_difference": -0.133, "mean_absolute_difference_as_percent_of_the_mean_size": 0.2, "mean_absolute_difference_in_changes_between_members_as_percent_of_their_mean_size": 10.0}, "LDA against r²SCAN+rVV10": {"on_each_member's_sign": {"agree": 3, "disagree": 0}, "on_each_pair's_order": {"agree": 2, "disagree": 0, "too_close_to_tell": 1}, "mean_difference": -0.133, "mean_absolute_difference_as_percent_of_the_mean_size": 0.2, "mean_absolute_difference_in_changes_between_members_as_percent_of_their_mean_size": 40.0}}}]}